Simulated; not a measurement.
{"formula": "Ba2IrO4", "space_group": "I4/mmm", "property": "dilute substitutional solute", "of": {"solute": "Si"}, "method": {"name": "r²SCAN supercell, relaxed in a fixed cell and corrected for its strain", "program": "dft", "known_error": "In pure non-magnetic metals, plain r²SCAN missed 22 measured heats of solution by 0.13 eV on average and up to 0.5, 32 changes of volume by 0.6 Å³ and up to 3.8, with transition metals' the worst, and 18 bindings with a vacancy by 0.07 eV and up to 0.2, and all three heats at saturation were 0.3 to 0.7 eV too high; no compound was checked; no magnet was checked in this functional."}, "notes": ["One atom of Si took the place of one of Ir or Ba or O in a ferromagnetic supercell of 63 atoms that repeats every 10.8 Å, and the atoms were relaxed in the fixed cell. Each of four unlike sites was calculated.", "An element's sites are numbered in the order in which the structure lists them.", "The values leave out spin–orbit coupling.", "The remaining notes are on the crystal's structure and ground state.", "Without a U, r²SCAN can turn an insulating oxide or halide with moments into a metal.", "The magnetic orders were compared without spin–orbit coupling, which is strong on Ir, and can change which is lowest.", "r²SCAN can give a metal moments that are too large, or that the real one lacks, and can choose the wrong order."], "caution": "The crystal's structure or ground state is in some doubt; see the notes after the results.", "structure": {"cell": {"a": 4.011, "c": 13.372}, "sites": [["Ba", "4e", 0, 0, 0.3546], ["Ir", "2a", 0, 0, 0], ["O", "4c", 0, 0.5, 0], ["O", "4e", 0, 0, 0.1544]], "relaxed_in": "r²SCAN", "starting_structure": "a calculated one from the Materials Project"}, "values": {"replaces": "Ir", "heat_of_solution_from_its_element_eV": -6.22, "chemical_potential_of_the_replaced_atom_for_that_heat_from_its_element_eV": -0.37, "heat_of_solution_at_saturation_eV": 2.02, "change_of_volume_Å3_per_solute_atom": 8.0}, "ground_state": {"method": "r²SCAN", "program": "dft", "energy_above_hull_meV_per_atom": 14, "magnetic_order": "ferromagnetic", "kind_of_order_is_decided_in_this_method": false}, "notes_on_the_results": {"notes": ["Its heat of solution on Ir is −6.22 eV, counted from Si (space group Fd-3m), so dissolving it gives off heat. That is for the growth of the host that favours the solute most, with a chemical potential, counted from the element at 0 K, of −0.37 eV for Ir, in equilibrium with solid Ba₅Ir₂O₉ (structure by analogy), solid Ba₄Ir₃O₁₀ from the Materials Project and solid Ba₅Ir₂O₁₀ (structure by analogy). The heat would be −0.31 eV on Ba, 3.27 eV on O1 and 5.15 eV on O2, in the growth that favours each. So those differences needn't be site preferences. The Si prefers the site of Ir to that of Ba by 5.90 eV where the host is grown poorest in Ir or Ba, and the site of Ir to that of Ba by 5.72 eV where it is poorest in O. At saturation the heat on Ir is 2.02 eV, with chemical potentials, counted from the elements at 0 K, of −7.87 eV for Si and 0.00 eV for Ir, in equilibrium with solid Ba₅Ir₂O₉ (structure by analogy), solid Ba₄Ir₃O₁₀ from the Materials Project and solid Ba₂SiO₄ from the Materials Project. That heat depends on how stable solid Ba₅Ir₂O₉ really is, for which only a predicted structure was used. The higher the heat at saturation, the less dissolves.", "With the Si on Ir, relaxing moves the nearest atoms: 6 O by between 0.47 Å inwards and 0.20 Å outwards. The Si ends 0.47 Å off the site, and as nearest neighbours has 6 O at 1.66 to 2.55 Å. By the cell's stress and the host's bulk modulus, each atom of Si would swell the crystal by 8.0 Å³, or 52% of a mean atom's volume. For the fixed cell's strain, 0.02 eV has been taken off its energy there. The Si has next to no moment. It changes the crystal's net moment by +0.75 μB.", "On Ba the Si would change the volume by +2.4 Å³, ends 1.03 Å off the site, has next to no moment, and has 4 O at 1.76 Å. On O1 it would change the volume by +23.0 Å³, has next to no moment, and has 2 Ir at 2.04 Å. On O2 it would change the volume by +18.6 Å³, has a moment of 0.12 μB against the host's, and has 1 Ir at 2.15 Å.", "No site between the atoms was calculated. Each cell was relaxed again after the Si had been pushed 0.3 Å off its place, so that no symmetry could hold it. That lowered the cell's energy by 0.40 eV for the lone Si on Ir and 0.06 eV for the lone Si on Ba, and the results above are for those forms. A lower form may still have been missed. Zero-point motion and the entropy of vibrations are left out.", "The remaining notes are on the crystal's structure and ground state.", "The magnetic order is undecided, since the lowest states are too close to rank with confidence.", "Spin–orbit coupling takes the ground state's largest spin moment from 0.41 to 0.21 μB."]}, "run_times": {"this_property": ["Choice of a supercell: 3 s on 16 vCPUs (AMD EPYC).", "r²SCAN single point (7 atoms, 1,728 k-points, spin-polarised): 45 s on 4 vCPUs (AMD EPYC).", "r²SCAN single point, 6 runs (spin-polarised): from 12 s (7 atoms, 1,728 k-points) to 4.7 min (63 atoms, 192 k-points) on 16 vCPUs (AMD EPYC), summing to 13 min.", "r²SCAN single point, 2 runs (63 atoms, 192 k-points, spin-polarised): 6.9 to 8.8 min each on 32 vCPUs (AMD EPYC).", "r²SCAN relaxation in a fixed cell, 14 runs (63 atoms, 16 k-points, spin-polarised): from 42 s (5 steps) to 3.5 min (8 steps) on 16 vCPUs (AMD EPYC), summing to 25 min.", "Together these used 19 vCPU-hours.", "Its runs, timed or not, include those on the perfect crystal, but not any shared ones behind its elements' energies and its competing phases."]}}